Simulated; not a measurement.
{"formula": "Ca4Mg3", "space_group": "R-3", "property": "Bader charges", "method": {"name": "r²SCAN, with Bader's analysis of the density", "program": "our DFT code", "known_error": "In our tests on over 100 crystals, our DFT code's and VASP's mean charges of an element differed by 0.01 e in the median, and by about 0.3 e at most, in perchlorates, where our DFT code's match a calculation with all the electrons."}, "notes": ["Sites are numbered by element in the order of the structure's list, and are given only where an element's atoms differ by 0.05 e or more.", "A Bader charge is not an oxidation state: in a salt it's usually smaller, and in an alloy it also counts how the atoms share the space.", "Our own script averages the atoms' charges, and gives any maximum of the density on a bond between two like atoms of a non-metal or metalloid to those atoms.", "Electrons between the atoms, as in an electride, count as an atom's unless the density has a maximum there."], "values": {"mean_charges_e": {"Ca": 1.15, "Mg": -1.53}, "charges_of_unlike_sites_e": {"Ca1": 0.95, "Ca2": 1.14, "Ca3": 1.18}, "mean_basin_volumes_Å3": {"Ca": 19.5, "Mg": 50.6}}, "structure": {"cell": {"a": 15.079, "c": 7.01}, "sites": [["Ca", "3a", 0, 0, 0], ["Ca", "3b", 0, 0, 0.5], ["Ca", "18f", 0.0507, 0.2488, 0.1722], ["Mg", "18f", 0.0486, 0.2325, 0.6768]], "relaxed_in": "r²SCAN", "starting_structure": "a calculated one from the Alexandria database"}, "ground_state": {"method": "r²SCAN", "program": "our DFT code", "energy_above_hull_meV_per_atom": 35, "magnetic_order": "none"}, "run_times": {"this_property": ["Our DFT code, r²SCAN single point with Bader charges (14 atoms, 250 k-points): 17 s on 16 vCPUs (AMD EPYC)."]}}